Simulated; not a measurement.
{"formula": "Pb4Zr3TiO12", "space_group": "Pm", "property": "second-order optical susceptibility", "method": {"name": "r²SCAN perturbation theory to third order, for the electrons at low frequency with the ions held", "program": "The DFT code, with our own scripts for the figures over directions", "known_error": "In our tests on 17 crystals with gaps over 1.5 eV in r²SCAN, a main entry was typically 15% from the one measured with infrared light and at worst 3 times it, in NaNO₂, and small entries were far rougher."}, "notes": ["The response has local fields but no excitons, and keeps r²SCAN's own gap, which is about 3.4 eV on its k-mesh, though a mesh can miss the band edges.", "d is half of χ⁽²⁾, in Voigt's notation with x along a, y along b and z normal to both. Symmetry, and Kleinman's at low frequency, gives the entries that aren't listed, and all change sign in the inverted crystal.", "A powder's d is Kurtz and Perry's root mean square over orientations, which ignores phase matching. The largest d is a size, without its sign.", "Where a cation has a lone pair, as Pb, Bi and Sn can, r²SCAN can greatly overstate the polar distortion, as it did in PbTiO₃ and Sn₂P₂S₆.", "The tests that give the known error had no compound of Pb.", "The values leave out spin–orbit coupling.", "The remaining notes are on the crystal's structure and ground state.", "In a wide-gap oxide of Ti, V, Nb, Ta, Mo or W, the gap in r²SCAN is typically 0 to 15% below the measured edge of absorption, by our tests.", "With spin–orbit coupling a gap in r²SCAN is usually too narrow, so it needn't be nearer the real one than the gap without."], "structure": {"cell": {"a": 4.212, "b": 11.591, "c": 5.823, "beta": 91.01}, "sites": [["Pb", "1a", 0, 0, 0], ["Pb", "1b", -0.0028, 0.5, -0.0048], ["Pb", "2c", 0.9923, 0.2619, 0.4875], ["Zr", "1a", 0.5539, 0, 0.4537], ["Zr", "2c", 0.552, 0.2543, 0.9497], ["Ti", "1b", 0.532, 0.5, 0.451], ["O", "1a", 0.0767, 0, 0.4091], ["O", "1b", 0.1089, 0.5, 0.4264], ["O", "2c", 0.0753, 0.2604, 0.916], ["O", "2c", 0.6038, 0.1205, 0.1707], ["O", "2c", 0.6057, 0.3793, 0.6688], ["O", "2c", 0.6053, 0.1352, 0.6739], ["O", "2c", 0.6121, 0.3836, 0.1927]], "relaxed_in": "r²SCAN", "starting_structure": "a calculated one from the Materials Project"}, "values": {"powder_d_pm_per_V": 5.97, "largest_d_with_pump_and_harmonic_polarised_alike_pm_per_V": 9.38, "light_polarised_for_that_d": "at θ = 30° from z and φ = 180° from x", "d_pm_per_V": {"d12": 6.37, "d33": -5.3, "d13": 4.25, "d31": -1.67, "d32": 0.98, "d11": 0.56}, "refractive_indices_for_light_polarised": {"at θ = 51° from z and φ = 180° from x": 2.324, "along b": 2.396, "at θ = 39° from z and φ = 0° from x": 2.4}, "miller_ratio_pm_per_V": 0.06}, "ground_state": {"method": "r²SCAN", "program": "dft", "energy_above_hull_meV_per_atom": 31, "magnetic_order": "none"}, "notes_on_the_results": {"notes": ["Miller's ratio is the powder's d over the cube of the mean linear susceptibility. The run bounds its own numerical error at 0.02 pm/V in an entry of d."]}, "run_times": {"this_property": ["r²SCAN DFPT Raman tensors and χ⁽²⁾ with their ground state (20 atoms, 24 k-points, 48-point k-mesh for the density and further k-points of its own for the field's response): 10 s on one H100 GPU."]}}